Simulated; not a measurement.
{"formula": "La2MnSbO7", "space_group": "Imma", "property": "magnetic ground state among collinear orders", "method": {"name": "r²SCAN+U (U = 1.7 eV on Mn)", "program": "dft", "known_error": "On oxides and halides with a U in our tests, it told rightly whether a magnet has a net moment or is an antiferromagnet in 158 of 184, missed measured ordered moments by 0.3 μB on average, and gave an order to 10 of 11 that really have none. Its competing phases and elements may have used any of our builds. Put on one zero, their energies agreed within 0.13 meV per atom in nine of ten, but about one magnetic run in fifty ended in another state."}, "notes": ["The moments are spins alone, and a site's is that within a sphere whose radius is about 0.4 of its atom's shortest bond.", "A label such as O3 counts that element's sites, in the structure's order.", "The values with spin–orbit coupling rest on a further run, with no atom moved and the spins started along c. All the others leave it out.", "In our tests on oxides, the gap in r²SCAN with a U missed measured ones by 0.5 eV on average, and was about as often too wide as too narrow."], "caution": "Some of these results are doubtful; see the notes after them.", "structure": {"cell": {"a": 7.314, "b": 7.611, "c": 10.661}, "sites": [["La", "4a", 0, 0, 0], ["La", "4c", 0.25, 0.25, 0.25], ["Mn", "4d", 0.25, 0.25, 0.75], ["Sb", "4b", 0, 0, 0.5], ["O", "4e", 0, 0.25, 0.1223], ["O", "4e", 0, 0.25, 0.4304], ["O", "4e", 0, 0.25, 0.822], ["O", "16j", 0.1986, 0.0387, 0.6237]], "relaxed_in": "r²SCAN+U (U = 1.7 eV on Mn)", "starting_structure": "a guess, made by putting other elements into another crystal's structure, and relaxing or resizing it with learned potentials"}, "values": {"magnetic_order": "ferromagnetic", "kind_of_order_is_decided_in_this_method": false, "net_moment_μB_per_formula_unit": 4.0, "magnetisation_T": 0.31, "site_moments_μB": {"Mn": 3.5, "O3": -0.1}, "with_spin_orbit": {"sizes_of_spin_moments_μB": {"Mn": 3.5}, "net_spin_moment_μB_per_formula_unit": 4.0}, "without_it_on_the_same_k_points": {"sizes_of_spin_moments_μB": {"Mn": 3.5}, "net_spin_moment_μB_per_formula_unit": 4.0}, "list_of_orders": [{"order": "spins opposed in none of the Mn–Mn pairs at 3.66 Å and all at 6.55 Å", "energy_meV_per_magnetic_atom": -0.3}, {"order": "spins opposed in none of the Mn–Mn pairs at 3.66 Å and half at 6.55 Å", "energy_meV_per_magnetic_atom": -0.1}, {"order": "parallel spins", "energy_meV_per_magnetic_atom": 0}, {"order": "spins opposed in half of the Mn–Mn pairs at 3.66 Å and half at 6.55 Å", "energy_meV_per_magnetic_atom": 12.9}, {"order": "spins opposed in all of the Mn–Mn pairs at 3.66 Å and half at 6.55 Å", "energy_meV_per_magnetic_atom": 23}]}, "ground_state": {"method": "r²SCAN+U", "program": "dft", "energy_above_hull_meV_per_atom": 28}, "notes_on_the_results": {"notes": ["By their coarse meshes of k-points, the list's energies can be several meV off.", "The magnetic order is undecided, since the lowest states are too close to rank with confidence. One of them has opposed spins and no net moment, and the values are for another.", "No state is clearly lower than this one, of those found from eight collinear starts. The list's distances and energies, per Mn, are from rougher runs with fewer k-points, on the structure relaxed from parallel spins. With the full k-points, and relaxed only where that promised a gain, the best other state lies 0.3 meV per Mn lower. That is so slight that parallel spins are shown by convention. The gap depends on the order: in r²SCAN+U and on the same k-points, another state, with opposed spins and no net moment, has a gap that is 0.33 eV wider. In the rougher runs, an opposed order at −0.3 meV per Mn has a gap in r²SCAN+U that is 0.39 eV wider than parallel spins'. The list leaves out further states, from +13.1 up.", "The electrons with a U may settle in several states, and this is the lowest that a search found in this cell."]}}